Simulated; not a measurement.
{"formula": "PbSe", "space_group": "Fm-3m", "property": "relaxed structure and ground state", "method": {"name": "PBE0", "program": "dft", "in_general": "The crystal is relaxed with density functional theory in a plane-wave PAW code, using PBE0, a hybrid functional with a quarter of exact exchange, with spin. DFT starts from a learned potential's guess (PET-MAD or PET-OMat) where that lies near the starting structure, and from the starting structure too where the guess goes far. A few collinear magnetic orders are tried wherever a moment survives, and the relaxation keeps the starting symmetry unless such an order lowers it. All this is at 0 K, for perfectly ordered crystals, without zero-point energy, spin–orbit coupling, a Hubbard U or long-range dispersion forces. Here r²SCAN relaxes each crystal first and searches its magnetic orders. PBE0 then relaxes it again on a coarser k-mesh, and its energy is corrected to the usual mesh by the change that r²SCAN shows between the two. In HSE06, where we tested it, that leaves an error of about 2 meV per atom in an insulator, and up to 20 in a metal. Where both functionals give a crystal no moments and a gap of over 0.15 eV, and r²SCAN shows that the coarser mesh displaces its structure, that is corrected in the same way.", "caveats": ["PBE0 is meant for wide gaps. In our tests, those that it put under 5 eV were 0.5 eV too wide on average, though ZnO's and AgCl's were a little too narrow.", "Spin–orbit coupling, which is left out, may narrow or close this gap. In our tests on 186 insulators with lead, pooled over methods from PBE and r²SCAN to hybrids and G₀W₀, it took 0.3 eV off the gap in the median, and up to 1.4."]}, "structure": {"cell": {"a": 6.167}, "sites": [["Pb", "4a", 0, 0, 0], ["Se", "4b", 0.5, 0.5, 0.5]], "relaxed_in": "PBE0", "starting_structure": "a measured one from the Crystallography Open Database", "before_relaxation": {"space_group": "Fm-3m", "cell": {"a": 6.121}, "sites": [["Pb", "4a", 0, 0, 0], ["Se", "4b", 0.5, 0.5, 0.5]]}}, "values": {"volume_Å3_per_atom": 29.31, "density_g_per_cm3": 8.11, "formation_energy_eV_per_atom": -0.621, "band_gap_eV": 1.32, "least_direct_gap_eV": 1.32, "magnetic_order": "none"}, "measured": ["Measured at 298 K: a = 6.121 Å (Noda et al., Acta Crystallographica C, 1987; COD 9011360). The relaxed volume is 2.3% larger."], "notes_on_the_results": {"notes": ["Relaxed PbSe: space group Fm-3m, 2 atoms in the primitive cell, 29.31 Å³ per atom, 8.11 g/cm³", "Neighbours: Pb has 6 Se at 3.08 Å [PbSe₆ octahedron]. Se has 6 Pb at 3.08 Å.", "Formation energy: −0.621 eV per atom, from fcc Pb (space group Fm-3m) and trigonal Se (space group P3_121).", "Magnetism: no moments.", "r²SCAN had relaxed the crystal to 29.46 Å³ per atom.", "Band gap (PBE0): 1.32 eV, direct, at L. Spin–orbit coupling, which is left out, may narrow or close this gap. In our tests on 186 insulators with lead, pooled over methods from PBE and r²SCAN to hybrids and G₀W₀, it took 0.3 eV off the gap in the median, and up to 1.4. On this structure r²SCAN's gap is 0.65 eV, and direct. PBE0 is meant for wide gaps. In our tests, those that it put under 5 eV were 0.5 eV too wide on average, though ZnO's and AgCl's were a little too narrow."]}, "run_times": {"this_calculation": ["r²SCAN single point, 4 runs (2 atoms): from 1 s (5×5×5 k-mesh) to 2 s (864 k-points) on 4 vCPUs (Intel Xeon), summing to 7 s.", "r²SCAN relaxation (2 atoms, 7×7×7 k-mesh, 4 steps): 4 s on 4 vCPUs (Intel Xeon).", "PBE0 relaxation (2 atoms, 5×5×5 k-mesh, 3 steps): 10 s on 16 vCPUs (Intel Xeon).", "r²SCAN single point with band energies, 2 runs (2 atoms, 7×7×7 k-mesh): 1 s (bands at 3 k-points) and 2 s (bands at 72 k-points) on 4 vCPUs (Intel Xeon).", "PBE0 single point (2 atoms, 6×6×6 k-mesh): 6 s on 16 vCPUs (Intel Xeon).", "Together these used 5.2 vCPU-minutes."]}}